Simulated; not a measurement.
{"formula": "SrB2S4", "space_group": "R-3", "property": "electronic permittivity and Born charges", "method": {"name": "HSE06 perturbation theory, with the ions held, on the structure from r²SCAN", "program": "dft", "known_error": "In our tests of HSE06 on 19 crystals without moments, the electronic permittivity was typically 2% from the measured one, and at worst 35% too low."}, "notes": ["The indices and the reflectance, at normal incidence, hold well below the gap and above the vibrations, and the polarisability is by Clausius and Mossotti's relation. A single permittivity is a mean over directions, and the single index and the reflectance follow from the mean electronic permittivity. The principal indices are listed lowest first, and the birefringence is their spread.", "Tensors have x along a and y in the plane of a and b, and a Born tensor is that of the atom at its site's listed position, with a row for each direction of the field. An element's sites are numbered in the structure's order.", "The structure's stability wasn't tested in HSE06.", "The remaining notes are on the crystal's structure and ground state.", "A real form can lie above another if it is made at high pressure or temperature. DFT can also misrank two forms, as r²SCAN puts rutile above anatase, and hcp Co above bcc.", "The gap in r²SCAN is typically 20 to 30% too narrow, by our tests."], "structure": {"cell": {"a": 8.687, "c": 21.778}, "sites": [["Sr", "3a", 0, 0, 0], ["Sr", "6c", 0, 0, 0.1937], ["B", "18f", 0.0333, 0.2159, 0.5816], ["S", "18f", 0.0353, 0.2305, 0.4146], ["S", "18f", 0.0437, 0.28, 0.9072]], "relaxed_in": "r²SCAN", "starting_structure": "a measured one from the Crystallography Open Database"}, "values": {"electronic_permittivity": 4.08, "refractive_index": 2.02, "principal_refractive_indices": [1.749, 2.142, 2.142], "birefringence": 0.393, "reflectance_below_the_gap": 0.114, "electronic_polarisability_Å3_per_formula_unit": 19.1, "electronic_permittivity_tensor": [[4.59, 0, 0], [0, 4.59, 0], [0, 0, 3.06]], "born_charges_e": [{"site": "Sr1", "mean": 2.68, "tensor": [[2.57, -0.45, 0], [0.45, 2.57, 0], [0, 0, 2.91]]}, {"site": "Sr2", "mean": 2.68, "tensor": [[2.97, -0.06, 0], [0.06, 2.97, 0], [0, 0, 2.11]]}, {"site": "B", "mean": 1.55, "tensor": [[2.02, -0.18, 0.08], [-0.36, 2.47, -0.15], [0.03, -0.13, 0.16]]}, {"site": "S1", "mean": -1.1, "tensor": [[-1.95, -0.5, 0], [-0.44, -1.12, -0.03], [-0.04, 0, -0.24]]}, {"site": "S2", "mean": -1.79, "tensor": [[-2.67, 0.36, 0.15], [0.29, -1.6, 0.1], [0.04, 0.17, -1.11]]}]}, "ground_state": {"method": "r²SCAN", "program": "dft", "energy_above_hull_meV_per_atom": 13, "magnetic_order": "none"}, "notes_on_the_results": {"notes": ["The remaining notes are on the crystal's structure and ground state.", "The crystal lies 13 meV per atom above another structure of this formula, a measured one (COD 4027828) in space group P2_1/c."]}, "run_times": {"this_property": ["HSE06 single point (21 atoms, 9 k-points): 13 s on 16 vCPUs (AMD EPYC).", "HSE06 DFPT permittivity and Born charges with their ground state (21 atoms, 9 k-points, further k-points of its own for the field's response): 34 s on 32 vCPUs (AMD EPYC).", "Together these used 22 vCPU-minutes."]}}